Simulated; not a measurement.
{"formula": "Ag3ZnF8", "space_group": "Cm", "property": "dielectric response", "method": {"name": "r²SCAN finite displacements for the vibrations and the Born charges, by forces and Berry phases, and HSE06 perturbation theory for the electronic permittivity, at 0 K, in its magnetic order and averaged over that order's domains", "program": "dft", "known_error": "In our tests of this method on magnetic insulators in which HSE06 gave a value, most of them with a U, the electronic permittivity was typically 5% from the measured one (12 crystals, whose mean errors reached 10%), and the static one typically 7% (15, many measured at room temperature, whose mean errors reached 21%), but no tested crystal had a moment on a 4d or 5d metal."}, "notes": ["Perturbation theory here doesn't take r²SCAN with spin, so the electronic permittivity is HSE06's, on the same structure.", "The indices and the reflectance, at normal incidence, hold well below the gap and above the vibrations, and the polarisability is by Clausius and Mossotti's relation. A single permittivity is a mean over directions, and the single index and the reflectance follow from the mean electronic permittivity. The principal indices are listed lowest first, and the birefringence is their spread.", "Tensors have x along a and y in the plane of a and b, and a Born tensor is that of the atom at its site's listed position, with a row for each direction of the field. An element's sites are numbered in the structure's order.", "The listed frequencies are harmonic, at Γ and transverse, with each degenerate set given once. Stability away from Γ wasn't calculated.", "The static permittivity is for a cell that keeps its shape, so it leaves out any part from a piezoelectric strain.", "The remaining notes are on the crystal's structure and ground state.", "r²SCAN can choose the wrong magnetic order, or give one to a crystal that really has none."], "caution": "Some of these results are doubtful; see the notes after them.", "structure": {"cell": {"a": 14.073, "b": 4.165, "c": 7.075, "beta": 108.55}, "sites": [["Ag", "2a", 0, 0, 0], ["Ag", "2a", 0.1055, 0, 0.6001], ["Ag", "2a", 0.3161, 0, 0.0484], ["Zn", "2a", 0.4061, 0, 0.6266], ["F", "2a", 0.0684, 0, 0.3017], ["F", "2a", 0.141, 0, 0.8987], ["F", "2a", 0.2915, 0, 0.7294], ["F", "2a", 0.3327, 0, 0.3495], ["F", "2a", 0.4874, 0, 0.9628], ["F", "2a", 0.5428, 0, 0.5944], ["F", "2a", 0.8284, 0, 0.0483], ["F", "2a", 0.9277, 0, 0.6814]], "relaxed_in": "r²SCAN", "starting_structure": "a calculated one from the Alexandria database"}, "values": {"static_permittivity": 7.8, "electronic_permittivity": 3.21, "ionic_permittivity": 4.59, "refractive_index": 1.79, "principal_refractive_indices": [1.473, 1.923, 1.939], "birefringence": 0.465, "reflectance_below_the_gap": 0.08, "electronic_polarisability_Å3_per_formula_unit": 19.9, "static_permittivity_tensor": [[5.9, 0, -0.41], [0, 8.51, 0], [-0.41, 0, 8.97]], "electronic_permittivity_tensor": [[2.17, 0, -0.04], [0, 3.76, 0], [-0.04, 0, 3.7]], "born_charges_e": [{"site": "Ag1", "mean": 2.33, "tensor": [[1.61, 0, -0.17], [0, 2.51, 0], [-0.39, 0, 2.88]]}, {"site": "Ag2", "mean": 2.31, "tensor": [[1.48, 0, 0.03], [0, 2.46, 0], [0.02, 0, 3.0]]}, {"site": "Ag3", "mean": 2.44, "tensor": [[1.4, 0, -0.09], [0, 3.2, 0], [0.35, 0, 2.7]]}, {"site": "Zn", "mean": 2.57, "tensor": [[2.38, 0, -0.26], [0, 2.24, 0], [-0.31, 0, 3.1]]}, {"site": "F1", "mean": -0.3, "tensor": [[-0.32, 0, 0.06], [0, -0.19, 0], [-0.01, 0, -0.4]]}, {"site": "F2", "mean": -1.39, "tensor": [[-0.68, 0, 0.09], [0, -0.53, 0], [0.63, 0, -2.95]]}, {"site": "F3", "mean": -1.3, "tensor": [[-1.63, 0, 0.17], [0, -0.59, 0], [-0.49, 0, -1.69]]}, {"site": "F4", "mean": -1.11, "tensor": [[-0.66, 0, 0.02], [0, -0.52, 0], [0.06, 0, -2.14]]}, {"site": "F5", "mean": -1.37, "tensor": [[-0.81, 0, 0.08], [0, -2.18, 0], [-0.24, 0, -1.13]]}, {"site": "F6", "mean": -1.29, "tensor": [[-1.22, 0, 0.05], [0, -2.09, 0], [0.57, 0, -0.54]]}, {"site": "F7", "mean": -1.32, "tensor": [[-0.78, 0, 0.03], [0, -2.84, 0], [-0.35, 0, -0.33]]}, {"site": "F8", "mean": -1.58, "tensor": [[-0.78, 0, 0.01], [0, -1.47, 0], [0.16, 0, -2.5]]}], "infrared_active_frequencies_cm-1": [40, 57, 64, 75, 89, 101, 102, 106, 116, 129, 135, 149, 157, 165, 170, 175, 184, 189, 213, 225, 255, 268, 269, 298, 306, 323, 332, 392, 432, 480, 503, 515, 530], "permittivity_that_each_adds": [0.22, 0.18, 0.08, 0.03, 0.38, 0.0, 0.12, 0.12, 0.0, 0.28, 0.05, 0.41, 0.3, 0.11, 0.12, 0.02, 0.04, 0.05, 0.04, 0.15, 0.02, 0.46, 0.12, 0.23, 0.12, 0.0, 0.24, 0.14, 0.12, 0.21, 0.08, 0.11, 0.03], "other_optical_frequencies_cm-1": [], "highest_polar_longitudinal_frequency_cm-1": 569}, "ground_state": {"method": "r²SCAN", "program": "dft", "energy_above_hull_meV_per_atom": 94, "magnetic_order": "antiferromagnetic"}, "notes_on_the_results": {"notes": ["Of the 4.59 that the ions add to the mean permittivity, 0.46 comes from the vibration at 268 cm⁻¹ (kinetic energy 90% F), 0.41 from that at 149 cm⁻¹ (87% F and 13% Ag) and 0.38 from that at 89 cm⁻¹ (46% F, 29% Ag and 25% Zn). The lowest vibration that adds 0.1 or more is at 40 cm⁻¹ (71% Ag and 28% F), and adds 0.22. The polar vibrations' mean frequency, weighted by what each adds and taken over inverse squares, is 112 cm⁻¹.", "The lowest optical vibration's kinetic energy is 71% Ag and 28% F, and the highest one's 86% F and 14% Ag.", "The stiffness against its softest strain is too small, or too uncertain, to tell whether the structure is mechanically stable.", "Where the gap without exact exchange is narrow or closed, as it is here, HSE06's electronic permittivity can be far off.", "Whether it has a gap depends on its magnetic state, since it is a metal in at least one other that was tried.", "For comparison, the crystal was relaxed again and calculated wholly in PBEsol, with a U of 5 eV on Ag. Its volume there is 0.8% larger. Its gap on the k-mesh is then 1.06 eV. That gives a mean electronic permittivity of 4.53 and a static one of 8.95, with the lowest vibration at 39 cm⁻¹. That relaxation, and any run in PBEsol with phonons or Berry phases, count in this record's times, but not in its values.", "The remaining notes are on the crystal's structure and ground state.", "Without a U, the gap in r²SCAN of a compound with moments on an open d shell can be several times too narrow."]}, "run_times": {"this_property": ["r²SCAN finite-difference Γ-point phonons with their ground state (24 atoms, 100 k-points, spin-polarised): 25 min on 16 vCPUs (AMD EPYC).", "r²SCAN single point with Berry-phase polarisation, 73 runs (24 atoms, 5×5×5 k-mesh, spin-polarised): 44 s to 2.5 min each on 16 vCPUs, summing to 2.1 h.", "HSE06 single point (24 atoms, 3×3×3 k-mesh, spin-polarised): 2.5 min on 16 vCPUs (Intel Xeon).", "HSE06 DFPT permittivity and Born charges with their ground state (24 atoms, 3×3×3 k-mesh, further k-points of its own for the field's response, spin-polarised): 43 min on 32 vCPUs (Intel Xeon).", "PBEsol+U single point, 3 runs (24 atoms, spin-polarised): from 13 s (3×3×3 k-mesh) to 58 s (100 k-points) on 16 vCPUs (Intel Xeon), summing to 86 s.", "PBEsol+U single point, 2 runs (24 atoms, 18 k-points, spin-polarised, light settings): 16 to 18 s each on 4 vCPUs (Intel Xeon).", "PBEsol+U search for the lowest filling of the orbitals, 2 runs (24 atoms, 8 k-points, spin-polarised, light settings): 13 to 45 s each on 4 vCPUs (Intel Xeon).", "PBEsol+U relaxation (24 atoms, 3×3×3 k-mesh, spin-polarised, 8 steps): 32 s on 16 vCPUs (Intel Xeon).", "PBEsol+U single point with band energies, 3 runs (24 atoms, 100 k-points, spin-polarised): from 29 s (bands at 30 k-points) to 2.1 min (bands at 126 k-points) on 16 vCPUs, summing to 4.3 min.", "PBEsol+U DFPT Γ-point phonons, permittivity and Born charges with their ground state (24 atoms, 64 k-points, further k-points of its own for the field's response, spin-polarised): 7.2 min on 16 vCPUs (AMD EPYC).", "Together these used 68 vCPU-hours."]}}